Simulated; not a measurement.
{"material": "In₂Se₃-tet on MgPSe₃", "family": "stacked monolayers of unlike semiconductors", "design": {"first": "MgPSe3", "second": "In2Se3-tet"}, "what": "The band offsets of one monolayer on another. The barrier for an electron is the second sheet's conduction edge less the first's, and for a hole the first's valence edge less the second's. Where a sheet's two faces are of different elements, the one named last faces the other sheet. A polar sheet's free structure may be given either way up. No sheet's stability was tested. Structures are Cartesian, in Å.", "method": "Each free sheet is relaxed in r²SCAN+rVV10 within its structure type, after a rough relaxation in PBEsol. Its band edges against the vacuum are HSE06's, with r²SCAN's shift by spin–orbit coupling. A slightly strained common cell, relaxed in r²SCAN+rVV10, adds the dipole that joining makes. It stands for a twisted or incommensurate stack, on which the spacing and binding depend. The sheets' mixing of states and screening of each other are left out, as are excitons, and an alloy is one ordered cell. All is in VASP, without spin polarisation.", "check_against_measurements": {"summary": "No barrier for electrons was scored against a measurement in this family. Five between dichalcogenides of Mo, W or Pt were missed by 0.07 eV on average (Baranowski 2017, Li 2021, Catanzaro 2023, Zhao 2024, Zhang 2025). The one that was found for another sheet, from MoS₂ into BN, is converted from two measurements for holes that disagree (Xing 2020, Huberich 2026), and the calculation is 1.3 eV under their mean. The barrier for holes failed its check, mostly through doubtful measurements that it missed by up to 2.8 eV, as from WSe₂ into SnS₂ (Zribi 2019). It was 0.4 to 0.5 eV too small into BN from three dichalcogenides (Ulstrup 2019, Sushko 2020, Magorrian 2022), and 0.4 too large from MoSe₂ into PbI₂ (Xiao 2020). From WS₂ into GaS it is 0.97 eV, against 0.58 for stoichiometric GaS and 0.92 for a sulphur-poor film (Lu 2021). The least change below is a guess from those misses. No binding energy was checked.", "properties": {"barrier for electrons": {"bar": "unchecked", "least_change_taken_as_resolved": "0.6 eV"}}, "failed": {"barrier for holes": "an error in a change of 1.12 eV, against a bar of 0.35 and 1.07 for predicting no change, mostly through three doubtful measurements among nine"}}, "caution": "Some of these results are doubtful; see the notes after them.", "first": {"name": "MgPSe3", "formula": "MgPSe3", "structure_type": "a honeycomb of cations around pairs of P, like FePS₃", "edges_against_the_facing_vacuum_eV": {"r2SCAN": {"valence": -6.243, "conduction": -3.747}, "HSE06": {"valence": -6.587, "conduction": -3.539}, "HSE06_with_spin_orbit_shift": {"valence": -6.573, "conduction": -3.535}}, "edges_in_this_cell's_zone": ["K", "K"], "gap_eV": 3.039, "least_direct_gap_eV": 3.039, "vacuum_rise_from_far_to_facing_side_eV": -0.0, "before_relaxing": {"symbols": ["Mg", "Mg", "Se", "Se", "Se", "Se", "Se", "Se", "P", "P"], "cell": [[6.404, 0.0, 0.0], [-3.202, 5.546027, 0.0], [0.0, 0.0, 17.430287]], "positions": [[0.0, 0.0, 8.74005], [3.202, 1.848676, 8.690238], [1.034246, 1.860877, 7.0], [-1.07331, 1.883431, 10.430287], [-2.107556, 3.719905, 7.0], [-1.034246, 5.533825, 10.430287], [1.07331, 5.511272, 7.0], [2.107556, 3.674797, 10.430287], [0.0, 3.697351, 7.608513], [0.0, 3.697351, 9.821775]]}, "relaxed": {"symbols": ["Mg", "Mg", "Se", "Se", "Se", "Se", "Se", "Se", "P", "P"], "cell": [[6.390194, -0.0, 0.0], [-3.195097, 5.53407, 0.0], [0.0, 0.0, 17.432024]], "positions": [[0.0, 0.0, 8.762135], [3.195097, 1.84469, 8.66989], [1.029954, 1.853547, 7.0], [5.315292, 1.879497, 10.432025], [-2.104855, 3.715331, 7.0], [2.165143, -0.008857, 10.432025], [1.074901, 5.499263, 7.0], [2.104855, 3.663429, 10.432025], [0.0, 3.68938, 7.608555], [0.0, 3.68938, 9.82347]]}}, "second": {"name": "In2Se3-tet", "formula": "In2Se3", "structure_type": "the polar α form, whose octahedral In is nearer the other sheet for oct, and whose tetrahedral In for tet", "edges_against_the_facing_vacuum_eV": {"r2SCAN": {"valence": -5.31, "conduction": -4.104}, "HSE06": {"valence": -5.556, "conduction": -3.999}, "HSE06_with_spin_orbit_shift": {"valence": -5.501, "conduction": -3.997}}, "edges_in_this_cell's_zone": ["Γ", "Γ"], "gap_eV": 1.504, "least_direct_gap_eV": 1.504, "vacuum_rise_from_far_to_facing_side_eV": -1.433, "before_relaxing": {"symbols": ["Se", "In", "Se", "In", "Se"], "cell": [[4.0348, 0.0, 0.0], [-2.0174, 3.494239, 0.0], [0.0, 0.0, 20.217328]], "positions": [[0.0, 0.0, 7.0], [0.0, 2.329493, 8.199109], [0.0, 2.329493, 10.819109], [2.0174, 1.164746, 12.018218], [0.0, 0.0, 13.217328]]}, "relaxed": {"symbols": ["Se", "In", "Se", "In", "Se"], "cell": [[4.032916, 0.0, 0.0], [-2.016458, 3.492607, 0.0], [0.0, 0.0, 20.744168]], "positions": [[0.0, 0.0, 7.0], [-0.0, 2.328405, 8.237844], [-0.0, 2.328405, 10.748834], [2.016458, 1.164202, 12.42927], [0.0, 0.0, 13.744168]]}}, "alignment": "type I, with both carriers lowest in In₂Se₃-tet", "barriers_from_first_into_second_eV": {"electron": -0.433, "hole": -1.101}, "stack": {"principal_strains": [[-0.0263, -0.0263], [0.0286, 0.0286]], "spacing_A": 3.609, "rigid_binding_meV_per_A2": 11.77, "rise_of_second_sheet_by_the_dipole_eV": 0.029, "before_relaxing": {"symbols": ["Mg", "Mg", "Se", "Se", "Se", "Se", "Se", "Se", "P", "P", "Mg", "Mg", "Se", "Se", "Se", "Se", "Se", "Se", "P", "P", "Mg", "Mg", "Se", "Se", "Se", "Se", "Se", "Se", "P", "P", "Mg", "Mg", "Se", "Se", "Se", "Se", "Se", "Se", "P", "P", "Se", "In", "Se", "In", "Se", "Se", "In", "Se", "In", "Se", "Se", "In", "Se", "In", "Se", "Se", "In", "Se", "In", "Se", "Se", "In", "Se", "In", "Se", "Se", "In", "Se", "In", "Se", "Se", "In", "Se", "In", "Se", "Se", "In", "Se", "In", "Se", "Se", "In", "Se", "In", "Se"], "cell": [[12.444235, 0.0, 0.0], [-6.222117, 10.777024, 0.0], [0.0, 0.0, 27.452193]], "positions": [[0.0, 0.0, 8.762135], [3.111059, 1.796171, 8.66989], [1.002864, 1.804795, 7.0], [5.175488, 1.830062, 10.432025], [-2.049492, 3.61761, 7.0], [-4.113922, 10.7684, 10.432025], [1.046629, 5.35462, 7.0], [2.049493, 3.567073, 10.432025], [0.0, 3.592341, 7.608555], [0.0, 3.592341, 9.82347], [-3.111058, 5.388512, 8.762135], [1e-06, 7.184683, 8.66989], [-2.108194, 7.193307, 7.0], [2.06443, 7.218574, 10.432025], [-5.160551, 9.006122, 7.0], [-1.002863, 5.379888, 10.432025], [-2.064429, 10.743132, 7.0], [-1.061565, 8.955585, 10.432025], [-3.111058, 8.980853, 7.608555], [-3.111058, 8.980853, 9.82347], [6.222118, 0.0, 8.762135], [9.333176, 1.796171, 8.66989], [7.224982, 1.804795, 7.0], [-1.04663, 1.830062, 10.432025], [4.172625, 3.61761, 7.0], [2.108196, 10.7684, 10.432025], [7.268747, 5.35462, 7.0], [8.27161, 3.567073, 10.432025], [6.222118, 3.592341, 7.608555], [6.222118, 3.592341, 9.82347], [3.111059, 5.388512, 8.762135], [6.222118, 7.184683, 8.66989], [4.113923, 7.193307, 7.0], [-4.157688, 7.218574, 10.432025], [1.061567, 9.006122, 7.0], [5.219254, 5.379888, 10.432025], [4.157688, 10.743132, 7.0], [5.160552, 8.955585, 10.432025], [3.11106, 8.980853, 7.608555], [3.11106, 8.980853, 9.82347], [-3.838078, 7.354683, 13.708025], [-1.764038, 6.157235, 14.945869], [-1.764038, 6.157235, 17.456859], [8.606157, 4.959789, 19.137295], [-3.838078, 7.354683, 20.452193], [0.310001, 7.354683, 13.708025], [2.38404, 6.157235, 14.945869], [2.38404, 6.157235, 17.456859], [0.31, 4.959789, 19.137295], [0.310001, 7.354683, 20.452193], [4.458079, 7.354683, 13.708025], [6.532118, 6.157235, 14.945869], [6.532118, 6.157235, 17.456859], [4.458078, 4.959789, 19.137295], [4.458079, 7.354683, 20.452193], [-1.764039, 3.762341, 13.708025], [0.31, 2.564894, 14.945869], [0.31, 2.564894, 17.456859], [10.680196, 1.367447, 19.137295], [-1.764039, 3.762341, 20.452193], [2.384039, 3.762341, 13.708025], [4.458079, 2.564894, 14.945869], [4.458079, 2.564894, 17.456859], [2.384039, 1.367447, 19.137295], [2.384039, 3.762341, 20.452193], [6.532118, 3.762341, 13.708025], [8.606157, 2.564894, 14.945869], [8.606157, 2.564894, 17.456859], [6.532117, 1.367447, 19.137295], [6.532118, 3.762341, 20.452193], [0.31, 0.17, 13.708025], [-3.838077, 9.749577, 14.945869], [-3.838077, 9.749577, 17.456859], [6.532118, 8.55213, 19.137295], [0.31, 0.17, 20.452193], [4.458078, 0.17, 13.708025], [0.310001, 9.749577, 14.945869], [0.310001, 9.749577, 17.456859], [-1.764039, 8.55213, 19.137295], [4.458078, 0.17, 20.452193], [8.606157, 0.17, 13.708025], [4.458079, 9.749577, 14.945869], [4.458079, 9.749577, 17.456859], [2.38404, 8.55213, 19.137295], [8.606157, 0.17, 20.452193]]}, "relaxed": {"symbols": ["Mg", "Mg", "Se", "Se", "Se", "Se", "Se", "Se", "P", "P", "Mg", "Mg", "Se", "Se", "Se", "Se", "Se", "Se", "P", "P", "Mg", "Mg", "Se", "Se", "Se", "Se", "Se", "Se", "P", "P", "Mg", "Mg", "Se", "Se", "Se", "Se", "Se", "Se", "P", "P", "Se", "In", "Se", "In", "Se", "Se", "In", "Se", "In", "Se", "Se", "In", "Se", "In", "Se", "Se", "In", "Se", "In", "Se", "Se", "In", "Se", "In", "Se", "Se", "In", "Se", "In", "Se", "Se", "In", "Se", "In", "Se", "Se", "In", "Se", "In", "Se", "Se", "In", "Se", "In", "Se"], "cell": [[12.444235, 0.0, 0.0], [-6.222117, 10.777024, 0.0], [0.0, 0.0, 27.7243]], "positions": [[0.000543, 0.001572, 8.763599], [3.111133, 1.79561, 8.710437], [1.023708, 1.779615, 7.00361], [5.165309, 1.794258, 10.511304], [-2.086808, 3.609484, 7.0], [-4.14039, 10.792505, 10.504161], [1.054268, 5.387077, 7.003589], [2.085879, 3.571779, 10.470434], [-0.004891, 3.592222, 7.639949], [-0.006212, 3.592215, 9.865864], [-3.108596, 5.387926, 8.762451], [0.000127, 7.18429, 8.711946], [-2.082579, 7.170192, 7.001591], [2.057899, 7.18115, 10.501952], [-5.192763, 9.001276, 7.00243], [-1.024428, 5.414343, 10.49945], [-2.052908, 10.778602, 7.00326], [-1.02604, 8.958581, 10.505055], [-3.109439, 8.982581, 7.640127], [-3.110542, 8.980564, 9.86604], [6.219724, 0.000712, 8.762791], [9.333084, 1.796038, 8.709635], [7.246735, 1.781856, 7.00536], [-1.055783, 1.790284, 10.502824], [4.141809, 3.609477, 7.00727], [2.073386, 10.796255, 10.466637], [7.277389, 5.38588, 7.00342], [8.317173, 3.575908, 10.50261], [6.223279, 3.593596, 7.650215], [6.224609, 3.593919, 9.880343], [3.11227, 5.389966, 8.762912], [6.221657, 7.184572, 8.709424], [4.139873, 7.165614, 7.00117], [-4.177689, 7.176359, 10.463241], [1.028783, 8.9948, 7.003154], [5.190253, 5.409935, 10.5095], [4.168344, 10.774365, 7.001918], [5.199474, 8.977001, 10.499723], [3.112973, 8.977769, 7.639378], [3.113789, 8.979005, 9.864983], [-3.833953, 7.357083, 14.124881], [-1.758554, 6.153874, 15.281122], [-1.759292, 6.154918, 17.800562], [8.606651, 4.958324, 19.454828], [-3.838242, 7.353227, 20.721002], [0.309959, 7.353466, 14.094011], [2.384665, 6.16214, 15.284599], [2.384789, 6.160131, 17.804712], [0.309303, 4.959989, 19.453924], [0.307658, 7.354224, 20.723963], [4.455159, 7.354959, 14.095296], [6.525233, 6.155224, 15.280187], [6.529909, 6.155843, 17.800777], [4.458383, 4.960909, 19.45605], [4.459349, 7.354536, 20.723713], [-1.765239, 3.761529, 14.09333], [0.306379, 2.562341, 15.281031], [0.308386, 2.562781, 17.801234], [10.679693, 1.369647, 19.456213], [-1.763844, 3.763917, 20.72381], [2.390766, 3.764304, 14.123753], [4.463821, 2.559157, 15.284317], [4.459978, 2.561835, 17.80449], [2.3849, 1.366717, 19.456567], [2.383745, 3.762355, 20.72209], [6.529908, 3.760849, 14.09519], [8.607119, 2.571441, 15.283371], [8.604071, 2.567893, 17.803643], [6.530492, 1.367868, 19.456666], [6.531965, 3.762806, 20.72392], [0.308414, 0.168961, 14.094451], [-3.838011, 9.756323, 15.283743], [-3.839221, 9.752995, 17.803834], [6.532299, 8.552903, 19.454895], [0.310915, 0.1713, 20.722768], [4.455714, 0.1689, 14.091376], [0.303019, 9.745782, 15.280616], [0.307332, 9.750453, 17.80137], [-1.763547, 8.551661, 19.454439], [4.45821, 0.168126, 20.7243], [8.609618, 0.171719, 14.125067], [4.463661, 9.747896, 15.284724], [4.459152, 9.748924, 17.804426], [2.382504, 8.550777, 19.456719], [8.605943, 0.170163, 20.72189]]}}, "notes_on_the_results": {"warnings": ["One barrier is too near zero for this method to settle the type of alignment."]}, "run_times": ["r²SCAN+rVV10 relaxation of a free sheet in VASP, on 5×5 k-points (10 atoms): 981 s on 16 vCPUs (AMD EPYC).", "r²SCAN and HSE06 bands of a free sheet in VASP, on 6×6 k-points (10 atoms): 376 s on 60 vCPUs (AMD EPYC).", "r²SCAN bands of a free sheet with spin–orbit coupling in VASP, on 6×6 k-points (10 atoms): 113 s on 60 vCPUs (AMD EPYC).", "r²SCAN+rVV10 relaxation of a free sheet in VASP, on 8×8 k-points (5 atoms): 721 s on 16 vCPUs (AMD EPYC).", "r²SCAN and HSE06 bands of a free sheet in VASP, on 12×12 k-points (5 atoms): 525 s on 16 vCPUs (Intel Xeon).", "r²SCAN bands of a free sheet with spin–orbit coupling in VASP, on 24×24 k-points (5 atoms): 746 s on 16 vCPUs (AMD EPYC).", "r²SCAN+rVV10 search for the stack's spacing in VASP, on 2×2 k-points (85 atoms): 3,112 s on 60 vCPUs (AMD EPYC).", "r²SCAN+rVV10 relaxation of the stack in VASP, on 2×2 k-points (85 atoms): 3,405 s on 60 vCPUs (AMD EPYC).", "r²SCAN+rVV10 energy and dipole of the stack in VASP, on 2×2 k-points (85 atoms): 1,618 s on 60 vCPUs (AMD EPYC).", "r²SCAN+rVV10 energy and dipole of the stack's lower sheet in VASP, on 2×2 k-points (40 atoms): 598 s on 60 vCPUs (AMD EPYC).", "r²SCAN+rVV10 energy and dipole of the stack's upper sheet in VASP, on 2×2 k-points (45 atoms): 625 s on 60 vCPUs (AMD EPYC)."]}